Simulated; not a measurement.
{"formula": "BaYZn2Ge2", "space_group": "P6_3/mmc", "property": "magnetic moments under pressure", "method": {"name": "r²SCAN, from cells of slightly less and more volume with the shape and atoms relaxed, at 0 K", "program": "dft", "known_error": "In our tests of r²SCAN on three strongly magnetic metals, the net moment's fall with pressure was within 12% of the measured one in two of them, but three times too small in YFe₂, and in 29 crystals whose d ln m/d ln V was 1 or more, another meta-GGA found no magnetic order in half, and typically differed by a factor of two in the rest."}, "caution": "The crystal's structure or ground state is in some doubt; see the notes after the results.", "structure": {"cell": {"a": 4.26, "c": 18.04}, "sites": [["Ba", "2b", 0, 0, 0.25], ["Y", "2a", 0, 0, 0], ["Zn", "4f", "1/3", "2/3", 0.1061], ["Ge", "4f", "1/3", "2/3", 0.609]], "relaxed_in": "r²SCAN", "starting_structure": "a calculated one, made by putting other elements into a structure from the Materials Project or the Crystallography Open Database and relaxing it with the learned potential PET-OMat"}, "values": {"log_moment_slope_with_log_volume": 1.14, "hydrostatic_bulk_modulus_GPa": 61.1}, "ground_state": {"method": "r²SCAN", "program": "dft", "energy_above_hull_meV_per_atom": 28, "magnetic_order": "ferromagnetic"}, "notes_on_the_results": {"notes": ["With 2% less and more volume (steps of 0.02 in ln V), and the shape and atoms relaxed, in the same magnetic order, the pressure changes by +1.28 and −1.17 GPa, which is a bulk modulus of 61.1 GPa. Each 1% of volume changes a by 0.27% and c by 0.46%.", "The integral of the spin density's size, which is 0.13 μB per atom, changes by −2.30% when squeezed and by +2.25% when stretched, so d ln m/d ln V is 1.14. The net moment changes by −0.014 and +0.014 μB per formula unit.", "The remaining notes are on the crystal's structure and ground state.", "DFT often gives a metal weak moments that the real one lacks, so this one's may not be real."]}, "run_times": {"this_property": ["r²SCAN relaxation in a fixed cell, 5 runs (12 atoms, 432 k-points, spin-polarised): from 17 s (1 step) to 40 s (4 steps) on 16 vCPUs (AMD EPYC), summing to 2.3 min."]}}